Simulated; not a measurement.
{"subject": "Diffusion of one B adatom on monolayer MoSe₂", "series": ["Adatoms on monolayer MoSe₂, in which the adatom changes", "B adatoms on free-standing monolayers, in which the monolayer changes"], "substrate": "The cell has Mo₁₆Se₃₂ and one adatom, in 13.22 × 13.22 Å at 60°, and is 18.8 Å high. The sheet is free-standing, with no atom held, and its unstrained r²SCAN+rVV10 lattice constant is 3.304 Å. The clean slab was relaxed in each semilocal method, also from one random shake, which found nothing lower by over 0.02 eV.", "method": {"r²SCAN+rVV10": "Plane-wave PAW in the DFT code, with a cutoff of 450 eV (the middle of a smooth one), 2 × 2 k-points centred on Γ, Gaussian smearing of 0.01 eV extrapolated to zero, and a dipole correction. Spin is collinear, with a free moment. Each site and saddle is converged to 0.03 eV/Å on DFT's own forces, and each saddle's DFT curvature along its path is negative or nearly zero, unless a doubt says otherwise. Forces had an SCF tolerance of 1e-6 eV an atom, which is looser than the default. Each energy had the default, and the program's search for lower electronic states.", "rev-vdW-DF2": "Converged in the same way at its own lattice constant (-0.0%), with a cutoff of 420 eV. Its points began at r²SCAN+rVV10's, and it had no search of its own for other sites or paths.", "PBEsol": "Converged in the same way at its own lattice constant (-1.1%), with a cutoff of 420 eV. Its points began at r²SCAN+rVV10's, and it had no search of its own for other sites or paths.", "HSE06+D3(BJ)": "Single points on r²SCAN+rVV10's structures, at 420 eV, with the search for lower electronic states. D3 has its published weights, under which its coefficients can jump along a path, so the barriers are HSE06's without it. Only each route's highest saddle was repeated.", "search": "The learned potential PET-MAD-S v1.6.0, corrected to this case's 44 r²SCAN+rVV10 points, proposed the structures. From 7 unlike places it found 1 site and traced 1 path between sites. Exchange with the surface's atoms isn't covered. Every energy here is DFT's, but which sites a saddle joins, and the stability of each point in other directions, rest on that corrected potential.", "left_out": "The energies have no zero-point or thermal part, and no spin–orbit coupling. The cell is neutral, and the surface has no defects but those named."}, "known_errors": ["Against 87 measured barriers on flat faces, mostly of metals, r²SCAN+rVV10's median error is 26% (0.08 eV), more often too high than too low, which misses our mark of 20%. Between cases that share an adatom or a substrate and differ by over 0.1 eV, it has the right order in 169 of 186 pairs, with a mean error of 47% of the mean difference. The measurements have errors too, and those of different laboratories sometimes differ severalfold. Only 9 of them aren't on metals (Ge(001), Si(001), TiO2(110), graphene), and there the median error is 31% (0.09 eV), or 26% in PBEsol.", "Against 26 measured adsorption energies of metal atoms, nearly all on metals, r²SCAN+rVV10's median error is 26% (0.53 eV; always guessing the measured median gives 15%), and it binds too strongly in 21. That misses our mark of 10%.", "A harder search from other starts, begun on another potential, was made for 10 random cases of this sort. It changed 1 of 8 barriers by over 0.03 eV (+0.03 eV), and 1 more had a value in only one of the searches. Rearranged structures are only met by chance, and it met one over 0.1 eV below the usual search's lowest in none of those cases. In one its lowest site was 0.4 eV (15%) higher.", "In 5 random cases on sheets, a wider cell changed barriers by a mean of 0.01 eV (2% of their mean size) and at most 0.02 eV, and adsorption energies by a mean of 0.03 eV (1% of their mean size) and at most 0.08 eV. In 1 case the larger cell gave no barrier."], "meanings": "An adsorption energy is from the clean slab and the free atom, and is negative where the atom binds. A barrier for hopping is the highest saddle on the lowest route that was found from the adatom's lowest site to a copy of it, less that site's energy. A structure counts as rearranged, and not as a site, if an atom of the slab has left its place, or if the adatom lies over 2 Å below where it would touch the slab from above (by covalent radii).", "doubts": ["Some of these results are doubtful; see the notes after them."], "energies_eV": {"adsorption energy": {"r²SCAN+rVV10": -2.664, "rev-vdW-DF2": -2.586, "PBEsol": -3.069, "HSE06+D3(BJ)": -2.788}, "adsorption energy in the rearranged structure": {"r²SCAN+rVV10": -3.529}}, "not_found": ["r²SCAN+rVV10 has no barrier for hopping in the easiest direction, as the paths that were tried lead down into a rearranged structure."], "agreement_between_methods": ["The adsorption energy spans 0.483 eV among these 4 methods, or 17% of their mean size.", "They agree on the sign of each energy that more than one of them gives."], "sites_and_saddles_in_r²SCAN+rVV10": {"lowest site": {"place": "the site above Mo", "nearest_neighbours_A": "2 Se at 1.97, 1 Se at 2.03, 1 Mo at 2.11", "height_over_the_clean_slab's_outermost_atom_A": 0.16, "most_displaced_atom_of_the_slab": "Se, by 0.29 Å", "adatom's_Bader_charge_e": 0.58, "adatom's_Hirshfeld_moment_muB": -0.01, "cell's_moment_muB": 1.0, "highest_filled_and_lowest_empty_level_at_the_sampled_k_points_from_the_vacuum_eV": {"r²SCAN+rVV10": [-4.71, -4.15], "HSE06+D3(BJ)": [-5.08, -3.87]}, "atoms_around_the_adatom_A": "B 0.00 0.00 0.00; Se 1.64 1.08 0.11; Se -0.11 -1.96 0.11; Se -1.75 1.01 -0.14; Mo -0.16 0.09 -2.10; Mo 3.18 0.07 -1.80; Mo 1.53 -2.78 -1.80; Se 3.20 -1.85 -0.14; Mo 1.52 2.92 -1.81; Mo -1.77 -2.78 -1.81; Mo -1.75 2.95 -1.85; Mo -3.43 0.04 -1.85; Se -0.12 3.90 -0.16; Se -3.44 -1.84 -0.16; Se 1.58 1.05 -3.53; Se -0.12 -1.90 -3.53; Se -1.87 1.08 -3.59"}, "rearranged structure": {"energy_over_the_lowest_site_eV": -0.865, "place": "beneath the surface", "nearest_neighbours_A": "1 Se at 1.84, 2 Mo at 2.21, 1 Mo at 2.35", "height_over_the_clean_slab's_outermost_atom_A": -0.45, "most_displaced_atom_of_the_slab": "Se, by 1.31 Å, with its neighbours 1 B at 1.84, 1 Mo at 2.85 Å", "adatom's_Bader_charge_e": 0.14, "adatom's_Hirshfeld_moment_muB": 0.06, "cell's_moment_muB": 1.0, "highest_filled_and_lowest_empty_level_at_the_sampled_k_points_from_the_vacuum_eV": {"r²SCAN+rVV10": [-5.37, -4.87]}, "atoms_around_the_adatom_A": "B 0.00 0.00 0.00; Se -0.84 -0.49 1.56; Mo -0.20 1.77 -1.30; Mo 1.44 -1.06 -1.30; Mo -1.83 -1.06 -1.04; Se -0.27 -0.16 -2.89; Se 1.41 2.69 0.40; Se 3.04 -0.13 0.40; Se -1.84 2.71 0.41; Se 1.43 -2.95 0.41; Se -3.63 -0.09 0.48; Se -1.89 -3.10 0.48; Mo 3.07 1.77 -1.27; Mo -3.54 1.78 -1.20; Mo -0.22 -3.96 -1.20"}}, "clean_surface": {"band_edges_on_a_Γ_centred_3x3_mesh_from_the_vacuum_eV": {"r²SCAN+rVV10": [-5.58, -4.01], "HSE06+D3(BJ)": [-5.72, -3.81]}, "the_same_at_the_k_points_of_the_adatom's_runs,_which_can_miss_the_edges": {"r²SCAN+rVV10": [-5.69, -3.86], "HSE06+D3(BJ)": [-5.86, -3.64]}}, "free_atom": {"moment_muB": {"r²SCAN+rVV10": 1.0, "rev-vdW-DF2": 1.0, "PBEsol": 1.0, "HSE06+D3(BJ)": 1.0}}, "notes_on_the_results": {"doubts": ["The search met a structure in which the atom has gone beneath the surface, or displaced or reacted with its atoms, and which is 0.86 eV lower in r²SCAN+rVV10. So any barriers are those of a metastable adatom, and the barrier to that structure, which wasn't calculated, may be lower."]}, "run_times": ["r²SCAN+rVV10 scan of a sheet's lattice constant in the DFT code (3 atoms): 17 s on 8 vCPUs (AMD EPYC).", "r²SCAN+rVV10 relaxation of a clean slab (48 atoms): 177 s on 16 vCPUs (AMD EPYC).", "search for sites and paths on the learned potential PET-MAD-S v1.6.0 (49 atoms): 127 s on 8 vCPUs (AMD EPYC).", "r²SCAN+rVV10 single points that steer the search in the DFT code, 5 runs (49 atoms): 55 to 71 s each on 16 vCPUs (AMD EPYC).", "search for sites and paths on the learned potential PET-MAD-S v1.6.0, corrected to the DFT points so far, 8 runs (49 atoms): 81 to 643 s each on 8 vCPUs (AMD EPYC, Intel Xeon).", "r²SCAN+rVV10 points that settle a minimum, and its search for lower states, in the DFT code, 3 runs (49 atoms): 267 to 362 s each on 16 vCPUs (AMD EPYC).", "r²SCAN+rVV10 points that settle a saddle, and its search for lower states, in the DFT code, 3 runs (49 atoms): 284 to 453 s each on 16 vCPUs (AMD EPYC).", "r²SCAN+rVV10 single point of a clean slab, with the search for lower states, in the DFT code (48 atoms): 176 s on 16 vCPUs (AMD EPYC).", "r²SCAN+rVV10 states of a free atom in the DFT code (1 atoms): 117 s on 8 vCPUs (AMD EPYC).", "r²SCAN+rVV10 single point of a clean slab, for its band edges, in the DFT code (48 atoms): 9 s on one H200.", "rev-vdW-DF2 scan of a sheet's lattice constant in the DFT code (3 atoms): 22 s on 8 vCPUs (AMD EPYC).", "rev-vdW-DF2 relaxation of a clean slab, 2 runs (48 atoms): 13 to 74 s each on 16 vCPUs (AMD EPYC).", "rev-vdW-DF2 single point of a clean slab, with the search for lower states, in the DFT code (48 atoms): 49 s on 16 vCPUs (AMD EPYC).", "rev-vdW-DF2 states of a free atom in the DFT code (1 atoms): 83 s on 8 vCPUs (AMD EPYC).", "rev-vdW-DF2 points that settle a minimum, and its search for lower states, in the DFT code (49 atoms): 212 s on 16 vCPUs (AMD EPYC).", "PBEsol scan of a sheet's lattice constant in the DFT code (3 atoms): 14 s on 8 vCPUs (AMD EPYC).", "PBEsol relaxation of a clean slab, 2 runs (48 atoms): 9 to 67 s each on 16 vCPUs (AMD EPYC).", "PBEsol single point of a clean slab, with the search for lower states, in the DFT code (48 atoms): 39 s on 16 vCPUs (AMD EPYC).", "PBEsol states of a free atom in the DFT code (1 atoms): 43 s on 8 vCPUs (AMD EPYC).", "PBEsol points that settle a minimum, and its search for lower states, in the DFT code (49 atoms): 315 s on 16 vCPUs (AMD EPYC).", "HSE06+D3(BJ) single point of a clean slab, with the search for lower states, in the DFT code (48 atoms): 41 s on one H200.", "HSE06+D3(BJ) states of a free atom in the DFT code (1 atoms): 96 s on 8 vCPUs (AMD EPYC).", "HSE06+D3(BJ) single point of a clean slab, for its band edges, in the DFT code (48 atoms): 15 s on one H200.", "HSE06+D3(BJ) single points, with the search for lower states, in the DFT code (49 atoms): 42 s on one H200."]}